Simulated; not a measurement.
{"formula": "AgZn2GaO4", "space_group": "I-42m", "property": "phonon spectrum", "method": {"name": "harmonic phonons by finite displacements in r²SCAN", "program": "The DFT code for the forces and phonopy 4.13 for the interpolation, with our own scripts for the force constants and sums", "known_error": "In our tests of r²SCAN on insulators without moments, the highest optical frequency at Γ, without any longitudinal shift, was typically 1.3% from the measured one (91 crystals) and the entropy at 298 K 1.2% (62), with nine in ten within about 6 and 4%, but one soft polar mode was 30% too low."}, "notes": ["The force constants are from frozen waves at 4 distinct wavevectors, on a superlattice that is at least 9 Å across.", "The LO–TO splitting is from Born charges and ε∞ found by perturbation theory with r²SCAN.", "The optical frequencies at Γ are without the shift of the longitudinal modes.", "On a superlattice under 10 Å across the displacements may be off by 5% or more, since it has few of the long waves on which they rest.", "The sums over the modes are given whether or not the crystal survives to each temperature, and leave out anharmonicity and thermal expansion.", "An instability between the calculated wavevectors could be missed, as could a weak one to a uniform strain.", "The Debye temperature is that of a Debye spectrum with the same mean frequency, and can lie far from the usual one, which rests on the sound waves.", "The dispersion's lines are in the reciprocal axes of the conventional cell, and run from Γ up to the wave that doubles the primitive cell. A point with * is interpolated, which is least sure for the lowest branches, and can make a real mode imaginary. At ζ = 0 the longitudinal modes have their shift for that direction. On a superlattice under 10 Å across, a low mode with * can be off by half or more, as one was in our test of HfVGe.", "Wavevectors q are in the reciprocal axes of the conventional cell.", "The remaining notes are on the crystal's structure and ground state.", "r²SCAN puts Cu's and Ag's filled d levels too high, so such a compound's gap is typically 0.8 to 1.5 eV too narrow, and can close."], "structure": {"cell": {"a": 4.84, "c": 8.588}, "sites": [["Ag", "2a", 0, 0, 0], ["Zn", "4d", 0, 0.5, 0.25], ["Ga", "2b", 0, 0, 0.5], ["O", "8i", 0.2091, 0.2091, 0.3637]], "relaxed_in": "r²SCAN", "starting_structure": "a calculated one from the Alexandria database"}, "values": {"has_imaginary_modes": false, "highest_frequency_cm-1": 664, "optical_frequencies_at_gamma_cm-1": [68, 68, 75, 128, 171, 171, 231, 231, 243, 329, 333, 333, 407, 432, 432, 447, 493, 598, 598, 615, 652], "highest_longitudinal_frequency_at_gamma_cm-1": 664, "frequencies_at_zone_boundary_cm-1": {"q = (1/2, 0, 1/2)": [46, 50, 73, 93, 110, 118, 138, 153, 180, 211, 228, 244, 290, 358, 371, 371, 432, 442, 494, 502, 607, 611, 636, 655], "q = (1/2, 1/2, 0)": [54, 56, 56, 76, 82, 101, 117, 134, 203, 224, 235, 277, 305, 321, 350, 401, 412, 442, 466, 498, 602, 608, 634, 659], "q = (0, 0, 1)": [55, 55, 63, 106, 106, 112, 129, 129, 175, 193, 251, 251, 327, 327, 389, 405, 432, 447, 447, 521, 593, 593, 660, 662]}, "dispersion_cm-1": {"(ζ, 0, 0)": {"ζ = 0": [0, 0, 0, 68, 68, 75, 128, 171, 172, 231, 238, 243, 329, 333, 348, 407, 432, 447, 493, 517, 598, 615, 636, 652], "ζ = 1/4*": [33, 36, 69, 70, 91, 97, 126, 160, 167, 224, 233, 248, 308, 349, 350, 397, 431, 450, 485, 518, 601, 618, 632, 652], "ζ = 1/2*": [42, 66, 71, 89, 112, 118, 131, 151, 172, 220, 224, 246, 290, 360, 370, 373, 423, 458, 472, 519, 601, 620, 630, 655], "ζ = 3/4*": [52, 65, 68, 100, 111, 112, 130, 130, 187, 211, 236, 244, 307, 340, 385, 396, 410, 459, 460, 520, 596, 603, 651, 658], "ζ = 1": [55, 55, 63, 106, 106, 112, 129, 129, 175, 193, 251, 251, 327, 327, 389, 405, 432, 447, 447, 521, 593, 593, 660, 662]}, "(ζ, ζ, 0)": {"ζ = 0": [0, 0, 0, 68, 68, 75, 128, 171, 172, 231, 238, 243, 329, 333, 348, 407, 432, 447, 493, 517, 598, 615, 636, 652], "ζ = 1/8*": [25, 32, 51, 68, 78, 91, 125, 167, 168, 228, 234, 247, 323, 328, 358, 402, 430, 450, 488, 516, 600, 613, 636, 652], "ζ = 1/4*": [44, 53, 59, 66, 103, 117, 136, 147, 156, 227, 229, 258, 317, 318, 371, 391, 425, 450, 477, 512, 604, 608, 636, 654], "ζ = 3/8*": [54, 55, 62, 68, 105, 112, 112, 141, 181, 227, 231, 271, 308, 318, 362, 395, 417, 445, 468, 503, 604, 607, 635, 657], "ζ = 1/2": [54, 56, 56, 76, 82, 101, 117, 134, 203, 224, 235, 277, 305, 321, 350, 401, 412, 442, 466, 498, 602, 608, 634, 659]}, "(0, 0, ζ)": {"ζ = 0": [0, 0, 0, 68, 68, 76, 128, 171, 171, 231, 231, 261, 333, 333, 407, 417, 432, 432, 447, 493, 598, 598, 652, 664], "ζ = 1/4*": [18, 18, 46, 73, 73, 80, 126, 166, 166, 235, 235, 255, 332, 332, 402, 421, 434, 434, 438, 500, 597, 597, 653, 664], "ζ = 1/2*": [36, 36, 63, 84, 84, 107, 121, 153, 153, 239, 243, 243, 330, 330, 396, 423, 426, 440, 440, 510, 595, 595, 655, 663], "ζ = 3/4*": [50, 50, 64, 97, 97, 115, 139, 139, 147, 215, 249, 249, 328, 328, 391, 410, 430, 445, 445, 518, 593, 593, 658, 663], "ζ = 1": [55, 55, 63, 106, 106, 112, 129, 129, 175, 193, 251, 251, 327, 327, 389, 405, 432, 447, 447, 521, 593, 593, 660, 662]}}, "density_of_states": {"bin_width_cm-1": 40, "percent_of_modes": [1, 13, 12, 8, 3, 9, 4, 4, 5, 7, 5, 6, 6, 0, 1, 10, 6]}, "mean_frequency_cm-1": 307, "mean_frequency_by_element_cm-1": {"Ag": 81, "Zn": 173, "Ga": 247, "O": 447}, "debye_temperature_of_the_mean_frequency_K": 590, "widest_gap_cm-1": 72, "branch_groups": [{"branches": 12, "range_cm-1": [0, 278], "kinetic_energy_percent": {"Zn": 45, "Ag": 24, "Ga": 20, "O": 11}}, {"branches": 8, "range_cm-1": [290, 521], "kinetic_energy_percent": {"O": 89}}, {"branches": 4, "range_cm-1": [593, 664], "kinetic_energy_percent": {"O": 90}}], "zero_point_energy_meV_per_atom": 57.2, "vibrational_free_energy_meV_per_atom": {"50 K": 57, "100 K": 54, "200 K": 40, "298 K": 18, "600 K": -86, "1000 K": -280}, "vibrational_entropy_J_per_K_mol_atoms": {"50 K": 3.1, "100 K": 8.3, "200 K": 17.5, "298 K": 24.9, "600 K": 40.3, "1000 K": 52.5}, "isochoric_heat_capacity_J_per_K_mol_atoms": {"50 K": 5.2, "100 K": 10.0, "200 K": 16.6, "298 K": 20.1, "600 K": 23.5, "1000 K": 24.4}, "isochoric_specific_heat_at_298_K_J_per_g_K": 0.431, "mean_on_site_force_constant_N_per_m": {"Ag": 67, "Zn": 153, "Ga": 363, "O": 210}, "rms_displacement_along_one_axis_at_298_K_Å": {"Ag": 0.139, "Zn": 0.095, "Ga": 0.083, "O": 0.096}, "rms_displacement_along_one_axis_at_0_K_Å": {"Ag": 0.05, "Zn": 0.044, "Ga": 0.039, "O": 0.056}, "rms_displacement_by_axis_at_298_K_Å": {"Ag": {"c": 0.158, "perpendicular to c": 0.129}, "Zn": {"c": 0.103, "perpendicular to c": 0.091}, "Ga": {"c": 0.082, "perpendicular to c": 0.084}, "O": {"c": 0.101, "perpendicular to c": 0.093}}}, "ground_state": {"method": "r²SCAN", "program": "dft", "energy_above_hull_meV_per_atom": 79, "magnetic_order": "none"}, "notes_on_the_results": {"notes": ["The zone's boundary is listed only where a wave doubles the cell. The softest mode there has 90% of its kinetic energy on Ag, and moves the atoms mostly along c. Ag moves furthest."]}, "run_times": {"this_property": ["r²SCAN single point (8 atoms, 576 k-points): 22 s on 4 vCPUs (AMD EPYC).", "r²SCAN single point, 34 runs: from 10 s (8 atoms, 576 k-points) to 32 s (16 atoms, 288 k-points) on 16 vCPUs (AMD EPYC), summing to 12 min.", "r²SCAN DFPT permittivity and Born charges with their ground state (8 atoms, 432 k-points, 12×12×12 k-mesh for the density and further k-points of its own for the field's response): 97 s on 16 vCPUs (AMD EPYC).", "phonopy, phonon spectrum and thermal properties from given force constants (8 atoms): 3 s on 4 vCPUs (AMD EPYC).", "phonopy, phonon density of states from given force constants (8 atoms): 2 s on 4 vCPUs (AMD EPYC).", "phonopy, phonon dispersion from given force constants (8 atoms): 2 s on 4 vCPUs (AMD EPYC).", "Together these used 3.7 vCPU-hours."]}}